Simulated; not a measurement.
{"film": "amorphous In–Ga–Zn oxide (In:Ga:Zn = 3:1:1)", "defect": "an oxygen vacancy", "method": "Plane-wave PAW DFT in VASP 6.6.1, with the potentials In_d, Ga_d_GW, Zn, O and H, at 450 eV, in a periodic amorphous cell of about 72 metal atoms, made self-consistent at the one k-point (¼, ¼, ¼). Each run begins with a rough one in PBEsol, which in a charged cell gives a BRMIX warning, as it starts from neutral atoms. Every run is a single point at a structure that r²SCAN relaxed in our DFT code, in a cell that a learned potential had quenched. A defect's structure is a minimum from a search about one site. It needn't be the lowest there, nor its charge the stable one. The cell has one defect for about 100 O, and a uniform background cancels any charge. Its O are matched to the perfect film's by the least movement, which also names any vacant site, and a distance from the defect is from the nearest of that site and its H. r²SCAN and LAK are meta-GGAs, and HSE06 is a screened hybrid. A quadrupole coupling, as NMR sees it, is C_Q = eQV_zz/h, where V_zz is the largest principal value in size of the electric field gradient at the nucleus, with the atoms at rest and no spin. η is that tensor's asymmetry, from 0 to 1, and near 1 the sign of C_Q means little. Q is 2.85783 for ²H, −25.58 for ¹⁷O, 772 for ¹¹⁵In, 107 for ⁷¹Ga and 122 for ⁶⁷Zn, in mb (Pyykkö, Mol. Phys. 116, 1328, 2018), the last good to 8%. The cores are frozen, so their polarisation is left out. The atoms described are any H, any hydroxyl's O, the nearest metal to any H on metal and, where electrons are trapped, the nearby metal or pair of metals whose spheres gain most s electrons in r²SCAN. Beside an H, those must also match the metals that hold the electrons in our DFT code. If that leaves no O or no metal, the most changed one is added, which is that within 4 Å whose 1s level the defect moves most, up or down. In, Ga and Zn count as bonded to O within 2.65, 2.35 and 2.5 Å, and to H within 2.45, 2.2 and 2.25, and H to O within 1.3.", "film's_making": "The film is modelled by 8 cubic, periodic and stoichiometric cells of 168 atoms, with no surface and no hydrogen of their own. A learned potential cooled each from a melt, at 10 K/ps from 1,900 to 700 K, at no pressure. r²SCAN relaxed the cells to zero pressure, though a cube keeps a shear stress of about 1 GPa, and aged them: it put a vacancy (neutral, and +2) or a proton at each O, or a hydride beside each metal atom, relaxed, undid that and relaxed again, and kept any form that was over 0.04 eV lower with no O–O or metal–metal bond. A wider search can still find lower ones. A sputtered or ALD film isn't made so, and its structure may differ.", "known_errors": "Against PySCF's r²SCAN with all electrons in 11 small molecules, the gradients at In, Ga and Zn were on average 10 to 12% too small with the usual potentials, and 2 to 4% with semicore ones, which free the next s and p shells. With either they were about 4% too small at O, and 3% too large at H. In four cells of amorphous InGaZnO₄, semicore potentials raised In's by 10%, Ga's by 9% and Zn's by 4%. No value here is corrected for that. In five defects' cells with the usual potentials, a cutoff of 600 eV or four k-points moved an element's in r²SCAN by under 1% on average. No larger cell was tried, and no second code has repeated a film.", "lab_check": "Against seven measured couplings of Zn, Ga and O in crystalline oxides and hydroxides, r²SCAN's median miss was 20%, which misses our bar of 15%, LAK's 20% and HSE06's 18%. r²SCAN's were 20 to 26% too small at three Ga, 43% at the one Zn, and up to 17% too large at three O. With semicore potentials, which we tried afterwards, its median miss was 18%. We found none at In or H, or in a film.", "series": "Quadrupole couplings: oxygen vacancies in amorphous In–Ga–Zn oxide (In:Ga:Zn = 3:1:1)", "cell": {"name": "cell 7, site 113", "atoms_with_no_defect": "In42 Ga14 Zn14 O98", "side_Å": 12.91, "film's_density_g/cm³": 6.27}, "charge": "+2", "metals_about_the_vacant_site_in_the_perfect_film": "In2Ga", "atoms_within_4_Å_of_the_defect_or_described_below,_by_their_numbers_in_this_cell,_xyz_in_Å": "the vacant site: 0.00 0.00 0.00; O 160: 0.40 1.21 -1.27; Ga 48: 1.13 -0.48 -1.31; In 36: -1.07 1.71 0.07; O 135: 1.00 -1.78 0.07; O 87: -0.41 1.02 2.03; In 2: 0.57 -0.99 2.21; O 121: -1.84 -1.94 -0.93; O 100: 2.33 0.39 2.03; O 117: 2.90 -0.08 -1.14; O 132: -1.00 -2.37 1.79; O 75: 0.58 -1.60 -2.75; In 6: 1.39 2.30 2.01; O 155: 0.20 3.38 0.46; O 109: -3.03 1.61 0.31; Ga 52: -1.36 -1.76 -2.72; Zn 61: -2.72 -1.64 1.50; In 38: -0.53 -3.51 0.00; In 9: 1.57 3.23 -1.35; In 3: 2.95 -2.43 0.70; O 159: 2.89 2.71 0.46; O 79: -2.88 -0.19 2.77", "about_this_form": ["The film doesn't go back once this defect is undone, so its changes include a lasting rearrangement."], "nuclei": [{"nucleus": "¹⁷O of atom 135", "is": "the most changed O within 4 Å", "neighbours_(and_how_many_O_each_metal_has)": "Ga at 1.90 Å (4 O), In at 2.15 Å (5 O), In at 2.32 Å (6 O), In at 2.32 Å (6 O)", "from_the_defect_Å": 2.04, "in_the_perfect_film": "In at 2.06 Å (5 O), In at 2.12 Å (6 O), In at 2.17 Å (7 O)", "moved_from_there_Å": 1.01, "in_the_perfect_film_in_r²SCAN": {"C_Q_MHz": 3.04, "η": 0.45}, "C_Q_MHz": {"r²SCAN": -2.7, "LAK": -2.66, "HSE06": -2.69}, "η": {"r²SCAN": 0.35, "LAK": 0.36, "HSE06": 0.35}}, {"nucleus": "¹¹⁵In of atom 9", "is": "the most changed metal within 4 Å", "neighbours": "O at 2.09, 2.26, 2.27, 2.29, 2.31 and 2.34 Å; nearest metal Ga at 3.08 Å", "from_the_defect_Å": 3.84, "in_the_perfect_film": "O at 2.09, 2.18, 2.24, 2.25, 2.30 and 2.35 Å; nearest metal Ga at 3.05 Å", "moved_from_there_Å": 0.19, "in_the_perfect_film_in_r²SCAN": {"C_Q_MHz": 124, "η": 0.95}, "C_Q_MHz": {"r²SCAN": 170, "LAK": 167, "HSE06": 178}, "η": {"r²SCAN": 0.9, "LAK": 0.93, "HSE06": 0.89}}], "other_atoms_within_4_Å": {"columns": "the atom (and its neighbours), its distance from the defect in Å, C_Q in MHz in the perfect film in r²SCAN, the same here in r²SCAN, LAK and HSE06, and η here in r²SCAN", "rows": ["O 160 (In2Ga, was In2GaZn) 1.80 3.18 5.71 5.35 5.98 0.27", "Ga 48 (4 O) 1.80 20.5 17.6 17.5 18.1 0.20", "In 36 (4 O, was 5 O) 2.02 274 -417 -411 -445 0.52", "O 87 (In3Ga, was In2Ga) 2.31 4.23 1.90 1.89 1.90 0.38", "In 2 (6 O) 2.49 189 171 170 182 0.23", "O 121 (InGa2) 2.83 3.94 -2.75 -2.55 -2.85 0.95", "O 100 (In3Zn) 3.11 2.15 2.01 1.80 2.20 0.55", "O 117 (In2Ga) 3.12 5.71 6.13 5.80 6.33 0.21", "O 132 (In3Zn) 3.14 3.15 2.83 2.75 -2.85 0.94", "O 75 (In2Ga2) 3.23 4.79 3.98 3.72 4.13 0.43", "In 6 (5 O) 3.36 152 -136 -134 -147 0.83", "O 155 (In4) 3.41 -1.79 -0.90 -1.00 0.88 0.91", "O 109 (In2Zn) 3.44 4.69 -4.71 -4.35 -4.95 0.93", "Ga 52 (4 O) 3.51 -16.0 -16.5 -16.5 -17.1 0.60", "Zn 61 (3 O, was 4 O) 3.52 37.8 47.1 48.1 47.6 0.27", "In 38 (6 O) 3.55 -157 74 73 78 0.26", "In 3 (5 O) 3.89 292 198 199 207 0.87", "O 159 (In3Ga) 3.99 -1.97 -1.66 -1.61 -1.68 0.44", "O 79 (InGaZn2) 4.00 -1.81 -2.81 -2.73 -2.87 0.41"]}, "run_times": ["r²SCAN ground state, with core levels and field gradients, in VASP, 2 runs (167 to 168 atoms): 599 to 625 s each on 16 vCPUs (Intel Xeon).", "LAK ground state, with core levels and field gradients, in VASP (167 atoms): 542 s on 16 vCPUs (AMD EPYC).", "HSE06 ground state, with core levels and field gradients, in VASP (167 atoms): 2,321 s on 16 vCPUs (AMD EPYC)."]}